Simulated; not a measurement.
{"formula": "BaSnS2", "space_group": "P2_1/c", "property": "the gap and the moments in a hybrid functional", "method": {"name": "a hybrid functional, starting from the crystal as relaxed in r²SCAN+rVV10", "program": "dft", "settings": {"hybrid": "PBE0"}, "run_in": "PBE0", "as_run": ["The DFT code calculated the crystal as relaxed in r²SCAN+rVV10, with no atom moved, in PBE0, which has 25% exact exchange at every range, with the rest of exchange and correlation from PBE."], "in_general": "Bands and any moments are made self-consistent in the hybrid from the ground state's magnetic order, with atoms held and without spin–orbit coupling. The less a crystal screens, the more exact exchange it needs. In our tests against 125 nonmagnetic solids' measured gaps, HSE06 was mostly nearer where PBE0 gave under 5 eV, which averaged 0.5 too wide. PBE0 was nearer above. Beyond 6.5 eV both fell short. The DFT code gives the levels and the moments, and our own scripts find the band edges among them."}, "notes": ["The DFT code calculated the crystal as relaxed in r²SCAN+rVV10, with no atom moved, in PBE0, which has 25% exact exchange at every range, with the rest of exchange and correlation from PBE."], "structure": {"cell": {"a": 6.102, "b": 12.155, "c": 6.262, "beta": 97.26}, "sites": [["Ba", "4e", 0.063, 0.1188, 0.2594], ["Sn", "4e", 0.4527, 0.6317, 0.6979], ["S", "4e", 0.1311, 0.125, 0.7669], ["S", "4e", 0.4221, 0.6605, 0.1061]], "relaxed_in": "r²SCAN+rVV10", "starting_structure": "a measured one from the Crystallography Open Database"}, "values": {"band_gap_by_PBE0_in_eV": 3.02}, "notes_on_the_results": {"notes": ["Band gap (PBE0): 3.02 eV, indirect, from a point near k = (0.46, 0, −0.36) to the zone-boundary point k = (0.5, 0, 0). The least direct gap is 3.20 eV, at the zone-boundary point k = (0.5, 0, 0). r²SCAN+rVV10's own gap is 2.02 eV, and its least direct gap is 2.16 eV. Here k is in the reciprocal axes of the conventional cell."]}, "run_times": {"this_calculation": ["PBE0 single point with band energies (16 atoms, 20 k-points, bands at 7 k-points): 37 s on 16 vCPUs (AMD EPYC)."]}}